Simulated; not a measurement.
{"formula": "Zr2Cu2In", "space_group": "P4/mbm", "property": "orbital make-up of the electronic states", "method": {"name": "r²SCAN, with Löwdin's projections of the states", "program": "our DFT code", "known_error": "In our tests on 61 crystals, our DFT code and VASP agreed within 0.05 eV on a centre and 1 point on a share nine times in ten, but another choice of orbitals often changes a share by 10 to 60% of itself, and typically moves a centre by 0.1 eV, or by 0.3 for an early metal's d and 0.7 for a metal's p."}, "notes": ["Our DFT code projects the states on free atoms' orbitals, made orthogonal by Löwdin's method, and our own script averages over energy, so counts and shares are approximate.", "A shell's centre is the mean energy of the middle 80% of its filled states, over all its element's atoms, and its marks are the means around their 10% and 90% points. Its count includes its share of the bonds, so a formally empty shell has one too.", "Energies are from the Fermi level, and states are counted down to −12 eV, or −17 for Zr 4d, In 5s and In 5p. A shell may have gaps between its marks, so its centre is a mean and needn't be a level. Weight in a distant band can pull a mark far out, and the centre too.", "Densities of states are of both spins, and are converged to about 5%, except beside narrow peaks and in dips. Those at the Fermi level are averaged over about 0.1 eV, so beside a steep edge they take in its tail.", "The rest of the states lies in shells that aren't named, such as most elements' outer s, or in no orbital, as between the atoms. Most metals' empty p shells aren't projected on, so their neighbours' counts and shares take in part of that weight.", "These states are calculated without spin–orbit coupling, which would split In 5p."], "values": {"filled_shells": {"Zr 4d": {"electrons_per_atom": 3.2, "centre_eV": -2.07, "lower_mark_eV": -4.9, "upper_mark_eV": -0.3}, "Cu 3d": {"electrons_per_atom": 9.6, "centre_eV": -3.69, "lower_mark_eV": -4.3, "upper_mark_eV": -2.9}, "In 5s": {"electrons_per_atom": 1.2, "centre_eV": -6.26, "lower_mark_eV": -7.9, "upper_mark_eV": -2.7}, "In 5p": {"electrons_per_atom": 2.6, "centre_eV": -2.69, "lower_mark_eV": -5.6, "upper_mark_eV": -0.7}}, "states_at_the_fermi_level_per_eV_per_atom": 0.63, "mean_states_per_eV_per_atom_in_ranges_from_the_fermi_level": {"−1.5 to 0 eV": 0.69, "−0.3 to 0 eV": 0.68, "0 to 0.3 eV": 0.7, "0 to 1.5 eV": 0.65}, "shares_at_the_fermi_level_percent": {"Zr 4d": 74, "Cu 3d": 11, "In 5p": 4, "In 5s": 1, "the rest": 10}, "states_at_the_fermi_level_per_eV_per_atom_of_its_element": {"Zr 4d": 1.16, "Cu 3d": 0.18, "In 5s": 0.019, "In 5p": 0.11}}, "structure": {"cell": {"a": 7.119, "c": 3.543}, "sites": [["Zr", "4g", 0.1709, 0.6709, 0], ["Cu", "4h", 0.3773, 0.8773, 0.5], ["In", "2b", 0, 0, 0.5]], "relaxed_in": "r²SCAN", "starting_structure": "a calculated one from the Alexandria database"}, "ground_state": {"method": "r²SCAN", "program": "our DFT code", "energy_above_hull_meV_per_atom": 22, "magnetic_order": "none"}, "notes_on_the_results": {"notes": ["Within 1.5 eV of the Fermi level the density of states, per eV and atom and averaged over about 0.1 eV, is highest (0.93) at the upper end of that range. Within 1.5 eV of the Fermi level it is lowest (0.39) at +0.90 eV.", "The remaining notes are on the crystal's structure and ground state.", "The crystal lies 22 meV per atom above another structure of this formula, one from OQMD in space group P4_2/mnm."]}, "run_times": {"this_property": ["Our DFT code, r²SCAN single point with density of states (10 atoms, 250 k-points, 1,539-point k-mesh for the density of states): 15 s on 16 vCPUs (Intel Xeon)."]}}